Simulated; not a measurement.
{"formula": "KPSeS2", "space_group": "Immm", "property": "spin–orbit splittings at the band edges", "method": {"name": "r²SCAN with spin–orbit coupling", "program": "dft", "known_error": "In our tests on 11 semiconductors with no atom heavier than tellurium, r²SCAN's split-off energies were typically 5% under the measured ones (in Carrier and Wei, arXiv:cond-mat/0403409), while its gaps are usually too narrow, and its spin splittings have had only one test against measurement (Sakano et al., arXiv:1205.3005)."}, "notes": ["The bands, and so the gap, were made self-consistent with spin–orbit coupling, with no atom moved.", "The crystal has an inversion, which with time reversal keeps every level twofold, so no band's spins are split.", "Coordinates of k are in the reciprocal axes of the conventional cell.", "The remaining notes are on the crystal's structure and ground state.", "The gap in r²SCAN+rVV10 is typically 20 to 30% too narrow, by our tests."], "structure": {"cell": {"a": 6.91, "b": 8.161, "c": 9.348}, "sites": [["K", "4g", 0, 0.2545, 0], ["P", "4i", 0, 0, 0.333], ["Se", "4h", 0, 0.2072, 0.5], ["S", "8m", 0.2454, 0, 0.2241]], "relaxed_in": "r²SCAN+rVV10", "starting_structure": "a calculated one, made by putting other elements into a structure from the Materials Project or the Crystallography Open Database and relaxing it with the learned potential PET-OMat"}, "values": {"r²SCAN_gap_without_the_coupling_eV": 1.54, "r²SCAN_gap_with_the_coupling_eV": 1.54, "valence_top_at": "Γ", "conduction_bottom_at": "zone-boundary point k = (0, 0.5, 0.5)", "valence_spin_splitting_meV": 0, "valence_spin_splitting_coefficient_α_eV_Å": 0, "conduction_spin_splitting_meV": 0, "conduction_spin_splitting_coefficient_α_eV_Å": 0}, "ground_state": {"method": "r²SCAN+rVV10", "program": "dft", "energy_above_hull_meV_per_atom": 12, "magnetic_order": "none"}, "notes_on_the_results": {"notes": ["Without the coupling, neither edge is a threefold level that lies clear of the other bands, so no split-off energy is given."]}, "run_times": {"this_property": ["r²SCAN single point, 2 runs (10 atoms): 7 s (45 k-points) and 13 s (144 k-points) on 4 vCPUs (Intel Xeon).", "r²SCAN single point with band energies, 3 runs (10 atoms, 45 k-points): from 7 s (bands at 11 k-points) to 34 s (bands at 51 k-points) on 4 vCPUs (Intel Xeon), summing to 65 s.", "r²SCAN+SOC single point with band energies (10 atoms, 45 k-points, with a search for the band edges over many further k-points): 13 s on 16 vCPUs (Intel Xeon).", "Together these used 9.1 vCPU-minutes."]}}